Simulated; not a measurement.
{"formula": "Rb2NaYF6", "space_group": "Fm-3m", "property": "effective masses", "method": {"name": "r²SCAN without spin–orbit coupling or phonons, as the bare bands' conductivity masses, averaged over each edge's carriers at 300 K", "program": "The DFT code and BoltzTraP2 26.3.1", "known_error": "We have no test on bands as narrow as its holes', whose masses depend strongly on the functional, and whose real carriers often hop as small polarons, while in our tests the electrons' masses of 12 semiconductors were 8% off HSE06's."}, "notes": ["The distance to the next band is the least at one k-point, among the states within 0.1 eV of the edge.", "The remaining notes are on the crystal's structure and ground state.", "The gap of a halide in r²SCAN is typically 25 to 35% too narrow, by our tests."], "values": {"electron_mass_mₑ": 0.52, "electron_density_of_states_mass_mₑ": 0.51, "effective_density_of_conduction_states_at_300_K_per_cm3": 9.2e+18, "conduction_bottom_at": "Γ", "distance_to_the_next_conduction_band_eV": 1.51, "hole_mass_mₑ": 5.9, "hole_density_of_states_mass_mₑ": 20, "effective_density_of_valence_states_at_300_K_per_cm3": 2.2e+21, "valence_top_at": "Γ", "distance_to_the_next_valence_band_eV": 0.0}, "structure": {"cell": {"a": 8.829}, "sites": [["Rb", "8c", 0.25, 0.25, 0.25], ["Na", "4a", 0, 0, 0], ["Y", "4b", 0.5, 0.5, 0.5], ["F", "24e", 0.2554, 0, 0]], "relaxed_in": "r²SCAN", "starting_structure": "a measured one from the Crystallography Open Database"}, "ground_state": {"method": "r²SCAN", "program": "dft", "energy_above_hull_meV_per_atom": 3, "magnetic_order": "none"}, "notes_on_the_results": {"notes": ["Three bands meet at the valence top."]}, "run_times": {"this_property": ["r²SCAN single point with band energies, 4 runs (10 atoms, 4×4×4 k-mesh): from 3 s (bands at 1 k-point) to 8 s (bands at 111 k-points) on 4 vCPUs (AMD EPYC), summing to 21 s.", "r²SCAN single point with band energies, 2 runs (10 atoms, 4×4×4 k-mesh, bands at 320 k-points): 5 to 10 s each on 16 vCPUs (AMD EPYC).", "BoltzTraP2, band interpolation and Boltzmann transport (10 atoms, 10 bands, 174 irreducible k-points): 8 s on 4 vCPUs (Intel Xeon).", "Together these used 5.9 vCPU-minutes."]}}